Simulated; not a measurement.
{"formula": "Ta2Rh3Pt3", "space_group": "Pmmm", "property": "orbital make-up of the electronic states", "method": {"name": "r²SCAN, with Löwdin's projections of the states", "program": "our DFT code", "known_error": "In our tests on 61 crystals, our DFT code and VASP agreed within 0.05 eV on a centre and 1 point on a share nine times in ten, but another choice of orbitals often changes a share by 10 to 60% of itself, and typically moves a centre by 0.1 eV, or by 0.3 for an early metal's d and 0.7 for a metal's p."}, "notes": ["Our DFT code projects the states on free atoms' orbitals, made orthogonal by Löwdin's method, and our own script averages over energy, so counts and shares are approximate.", "A shell's centre is the mean energy of the middle 80% of its filled states, over all its element's atoms, and its marks are the means around their 10% and 90% points. Its count includes its share of the bonds, so a formally empty shell has one too.", "Energies are from the Fermi level, and states are counted down to −12 eV, or −17 for Ta 5d. A shell may have gaps between its marks, so its centre is a mean and needn't be a level. Weight in a distant band can pull a mark far out, and the centre too.", "Densities of states are of both spins, and are converged to about 5%, except beside narrow peaks and in dips. Those at the Fermi level are averaged over about 0.1 eV, so beside a steep edge they take in its tail.", "The rest of the states lies in shells that aren't named, such as most elements' outer s, or in no orbital, as between the atoms. Most metals' empty p shells aren't projected on, so their neighbours' counts and shares take in part of that weight.", "These states are calculated without spin–orbit coupling, which would split Pt 5d and Ta 5d."], "values": {"filled_shells": {"Ta 5d": {"electrons_per_atom": 3.7, "centre_eV": -3.92, "lower_mark_eV": -6.5, "upper_mark_eV": -1.4}, "Rh 4d": {"electrons_per_atom": 8.3, "centre_eV": -3.11, "lower_mark_eV": -5.8, "upper_mark_eV": -1.0}, "Pt 5d": {"electrons_per_atom": 8.9, "centre_eV": -4.27, "lower_mark_eV": -6.3, "upper_mark_eV": -1.6}}, "states_at_the_fermi_level_per_eV_per_atom": 0.48, "mean_states_per_eV_per_atom_in_ranges_from_the_fermi_level": {"−1.5 to 0 eV": 0.67, "−0.3 to 0 eV": 0.66, "0 to 0.3 eV": 0.31, "0 to 1.5 eV": 0.78}, "shares_at_the_fermi_level_percent": {"Rh 4d": 53, "Pt 5d": 36, "Ta 5d": 7, "the rest": 3}, "states_at_the_fermi_level_per_eV_per_atom_of_its_element": {"Ta 5d": 0.14, "Rh 4d": 0.68, "Pt 5d": 0.46}}, "structure": {"cell": {"a": 3.915, "b": 3.961, "c": 7.727}, "sites": [["Ta", "2q", 0, 0, 0.2442], ["Rh", "1b", 0.5, 0, 0], ["Rh", "1d", 0.5, 0, 0.5], ["Rh", "1e", 0, 0.5, 0], ["Pt", "1g", 0, 0.5, 0.5], ["Pt", "2t", 0.5, 0.5, 0.2482]], "relaxed_in": "r²SCAN", "starting_structure": "a calculated one from the Alexandria database"}, "ground_state": {"method": "r²SCAN", "program": "our DFT code", "energy_above_hull_meV_per_atom": 5, "magnetic_order": "none"}, "notes_on_the_results": {"notes": ["Within 1.5 eV of the Fermi level the density of states, per eV and atom and averaged over about 0.1 eV, is highest (1.67) at +1.05 eV. Within 1.5 eV of the Fermi level it is lowest (0.17) at +0.50 eV."]}, "run_times": {"this_property": ["Our DFT code, r²SCAN single point with density of states (8 atoms, 405 k-points, 2,601-point k-mesh for the density of states): 21 s on 16 vCPUs (AMD EPYC)."]}}